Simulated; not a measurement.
{"formula": "Ni2Pt8Au", "space_group": "C2/m", "property": "electric field gradients and quadrupole couplings", "method": {"name": "r²SCAN", "program": "our DFT code", "known_error": "These runs use our DFT code's usual PAW data, as the ground state did."}, "notes": ["The gradients are for atoms at rest. Vzz is the tensor's principal value of largest size. A coupling is the size of eQVzz/h, for the isotope's tabulated quadrupole moment Q (Stone, IAEA, INDC(NDS)-0833, 2021). A site's number counts its element's sites in the structure's order.", "Spin–orbit coupling is left out, which can move the gradients at and beside Pt and Au. In our tests it moved some heavy elements' by next to nothing, and Bi's in Bi₂Se₃ by over half.", "At Ni, Pt1, Pt2, Pt3 and Pt4, a coarser mesh of k-points may change the gradient by up to a quarter, or by 0.04 × 10²¹ V/m² where it is small.", "The gradients are those of the magnetic state, whose order, uneven filling of the orbitals or slight distortion can give a site a gradient or an asymmetry that the structure's symmetry forbids. Where it makes a site's atoms differ, the largest is given. An NQR line leaves out the hyperfine field of that order, which would split it.", "The remaining notes are on the crystal's structure and ground state.", "r²SCAN can give a metal moments that are too large, or that the real one lacks, and can choose the wrong order."], "caution": "Some of these results are doubtful; see the notes after them.", "values": {"sites": {"Ni": {"Vzz_1e21_V_per_m2": 4.03, "asymmetry": 0.5, "isotope": "61Ni", "quadrupole_coupling_size_MHz": 15.8, "highest_NQR_line_MHz": 8.2}, "Pt1": {"Vzz_1e21_V_per_m2": 1.79, "asymmetry": 0.49}, "Pt2": {"Vzz_1e21_V_per_m2": -2.03, "asymmetry": 0.97}, "Pt3": {"Vzz_1e21_V_per_m2": -1.91, "asymmetry": 0.82}, "Pt4": {"Vzz_1e21_V_per_m2": -1.71, "asymmetry": 0.94}, "Au": {"Vzz_1e21_V_per_m2": 2.97, "asymmetry": 0.64, "Vzz_axis": "along b", "isotope": "197Au", "quadrupole_coupling_size_MHz": 39.3, "highest_NQR_line_MHz": 20.9}}}, "structure": {"cell": {"a": 14.109, "b": 3.87, "c": 6.212, "beta": 106.05}, "sites": [["Ni", "4i", 0.2724, 0, 0.3602], ["Pt", "4i", 0.0991, 0, 0.4641], ["Pt", "4i", 0.1839, 0, 0.919], ["Pt", "4i", 0.3537, 0, 0.7924], ["Pt", "4i", 0.451, 0, 0.2769], ["Au", "2a", 0, 0, 0]], "relaxed_in": "r²SCAN", "starting_structure": "a calculated one from the Alexandria database"}, "ground_state": {"method": "r²SCAN", "program": "our DFT code", "energy_above_hull_meV_per_atom": 36, "magnetic_order": "ferromagnetic"}, "notes_on_the_results": {"notes": ["By Löwdin's projections in our DFT code, Au's d orbitals hold 9.66 electrons, and dxy + dx²−y² − (dxz + dyz)/2 − dz² is −0.02, with z along the axis of Vzz. These counts move charge from anions to cations, so they compare only between sites with like neighbours, and to about 0.03 electron. A positive imbalance makes Vzz more positive, but uneven p orbitals, which aren't counted, often outweigh it.", "The gradient at Pt1, Pt2, Pt3 and Pt4 is what is left of large parts that cancel.", "The gradient at Au is less sure than the known error says. Those of linear gold(I) were 11 to 38% too small, and those of square-planar gold(III) up to 1.9 mm/s off, most of all where the measured one is near zero.", "The gradient at Ni is less sure than the known error says. In our repeats of gradients over 0.3 × 10²¹ V/m² that passed our other checks, our DFT code's and VASP's sizes differed by over a quarter at 17 of 48 sites of Ni, against 4% of the sites of most other elements.", "We haven't compared a gradient at Pt1, Pt2, Pt3 and Pt4 with measurement, so the known error doesn't cover it.", "Where the asymmetry is near 1, Vzz's sign and axis say little."]}, "run_times": {"this_property": ["Our DFT code, r²SCAN single point with electric field gradients (11 atoms, 1,250 k-points, spin-polarised): 3.6 min on 16 vCPUs (Intel Xeon).", "Our DFT code, r²SCAN single point with electric field gradients on a coarser k-mesh as a check (11 atoms, 600 k-points, spin-polarised): 2.1 min on 16 vCPUs (Intel Xeon).", "Our DFT code, r²SCAN single point (11 atoms, 588 k-points, spin-polarised): 1.7 min on 16 vCPUs (AMD EPYC).", "Together these used 2.0 vCPU-hours."]}}